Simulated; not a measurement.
{"formula": "YSn3Se6", "space_group": "P2_1/m", "property": "Mössbauer parameters", "of": {"nucleus": "119Sn"}, "method": {"name": "r²SCAN+rVV10", "program": "dft", "known_error": "In our tests its isomer shifts missed 27 measured ones by 0.12 mm/s on average, and its splittings were typically a quarter off, and too large for tin(II)."}, "notes": ["The parameters are for atoms at rest. Velocities are for the γ ray of 23.87 keV. The splitting has the sign of eQVzz, for the excited level's tabulated quadrupole moment Q of −132 mb (Stone, IAEA, INDC(NDS)-0833, 2021). A site's number counts its element's sites in the structure's order.", "The isomer shift is against CaSnO₃ or SnO₂, from the density at the nucleus by a straight line that is fitted to the measured shifts of 27 sites. How well it ranks similar crystals hasn't been tested.", "Spin–orbit coupling is left out, which can move the gradients at and beside Sn. In our tests it moved some heavy elements' by next to nothing, and Bi's in Bi₂Se₃ by over half."], "caution": "The crystal's structure or ground state is in some doubt; see the notes after the results.", "values": {"sites": {"Sn1": {"isomer_shift_mm_per_s": 3.26, "quadrupole_splitting_mm_per_s": 0.72, "Vzz_1e21_V_per_m2": -8.66, "asymmetry": 0.06, "Vzz_axis": "at 19° to its shortest bond (to Se)"}, "Sn2": {"isomer_shift_mm_per_s": 2.17, "quadrupole_splitting_mm_per_s": 0.93, "Vzz_1e21_V_per_m2": -10.5, "asymmetry": 0.64, "Vzz_axis": "towards a neighbouring Se"}, "Sn3": {"isomer_shift_mm_per_s": 2.51, "quadrupole_splitting_mm_per_s": 0.18, "Vzz_1e21_V_per_m2": -2.09, "asymmetry": 0.6, "Vzz_axis": "towards a neighbouring Se"}}, "mean_isomer_shift_mm_per_s": 2.65}, "structure": {"cell": {"a": 11.86, "b": 3.981, "c": 11.993, "beta": 113.32}, "sites": [["Y", "2e", 0.2071, 0.25, 0.0549], ["Sn", "2e", 0.3528, 0.25, 0.4757], ["Sn", "2e", 0.6216, 0.25, 0.161], ["Sn", "2e", 0.9494, 0.25, 0.7105], ["Se", "2e", 0.1193, 0.25, 0.4634], ["Se", "2e", 0.2175, 0.25, 0.7987], ["Se", "2e", 0.5588, 0.25, 0.3503], ["Se", "2e", 0.5951, 0.25, 0.9309], ["Se", "2e", 0.7446, 0.25, 0.7523], ["Se", "2e", 0.9732, 0.25, 0.0975]], "relaxed_in": "r²SCAN+rVV10", "starting_structure": "a calculated one from the Alexandria database"}, "ground_state": {"method": "r²SCAN+rVV10", "program": "dft", "energy_above_hull_meV_per_atom": 70, "magnetic_order": "none"}, "notes_on_the_results": {"notes": ["By Löwdin's projections, Sn1's valence shell holds 1.77 s and 1.85 p electrons, of which the p orbital along the axis of Vzz holds 0.68 electrons, and the two across it 0.58 each on average; Sn2's valence shell holds 1.44 s and 1.99 p electrons, of which the p orbital along the axis of Vzz holds 0.70 electrons, and the two across it 0.64 each on average; Sn3's valence shell holds 1.55 s and 1.93 p electrons, of which the p orbital along the axis of Vzz holds 0.64 electrons, and the two across it 0.64 each on average. These counts move charge from anions to cations, so they compare only between sites with like neighbours, and to about 0.03 electron. In our tests an imbalance of under 0.2 electron followed the gradient poorly. In a few test crystals an s electron was worth about +3.6 mm/s of shift, and a p electron −0.4.", "The remaining notes are on the crystal's structure and ground state.", "The crystal's relaxation moved far from the starting structure."]}, "run_times": {"this_property": ["r²SCAN+rVV10 single point with electric field gradients, 2 runs (20 atoms): 32 s (168 k-points) and 2.2 min (390 k-points) on 16 vCPUs (Intel Xeon).", "r²SCAN+rVV10 single point (20 atoms, 168 k-points): 26 s on 16 vCPUs (AMD EPYC).", "Together these used 51 vCPU-minutes."]}}